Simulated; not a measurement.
{"formula": "NO3Br", "space_group": "P2_12_12_1", "property": "Bader charges", "method": {"name": "r²SCAN+rVV10, with Bader's analysis of the density", "program": "our DFT code", "known_error": "In our tests on over 100 crystals, our DFT code's and VASP's mean charges of an element differed by 0.01 e in the median, and by about 0.3 e at most, in perchlorates, where our DFT code's match a calculation with all the electrons."}, "notes": ["Sites are numbered by element in the order of the structure's list, and are given only where an element's atoms differ by 0.05 e or more.", "A Bader charge is not an oxidation state: in a salt it's usually smaller, and in an alloy it also counts how the atoms share the space.", "Our own script averages the atoms' charges, and gives any maximum of the density on a bond between two like atoms of a non-metal or metalloid to those atoms.", "The remaining notes are on the crystal's structure and ground state.", "The gap in r²SCAN+rVV10 is typically 20 to 30% too narrow, by our tests."], "values": {"mean_charges_e": {"N": 0.89, "Br": 0.43, "O": -0.44}, "charges_of_unlike_sites_e": {"O1": -0.45, "O2": -0.46, "O3": -0.41}, "mean_basin_volumes_Å3": {"N": 5.7, "Br": 29.5, "O": 13.7}}, "structure": {"cell": {"a": 4.078, "b": 6.507, "c": 11.492}, "sites": [["N", "4a", 0.1722, 0.0131, 0.4719], ["Br", "4a", 0.2394, 0.0202, 0.2308], ["O", "4a", 0.0287, 0.0745, 0.5618], ["O", "4a", 0.0319, 0.0945, 0.3768], ["O", "4a", 0.0988, 0.1008, 0.9669]], "relaxed_in": "r²SCAN+rVV10", "starting_structure": "a calculated one from the Materials Project"}, "ground_state": {"method": "r²SCAN+rVV10", "program": "our DFT code", "energy_above_hull_meV_per_atom": 40, "magnetic_order": "none"}, "run_times": {"this_property": ["Our DFT code, r²SCAN+rVV10 single point with Bader charges (20 atoms, 120 k-points): 11 s on 16 vCPUs (AMD EPYC)."]}}